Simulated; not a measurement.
{"formula": "Ba2Ni3O8", "space_group": "C2/m", "property": "relaxed structure and formation energy", "method": {"name": "r²SCAN+U (U = 2.4 eV on Ni)", "program": "dft", "known_error": "On oxides and halides with a U in our tests, it missed measured formation enthalpies by 0.03 eV per atom and volumes by 1% on average. Its competing phases and elements may have used any of our builds. Put on one zero, their energies agreed within 0.13 meV per atom in nine of ten, but about one magnetic run in fifty ended in another state."}, "notes": ["The hull is built from a list of measured and predicted phases of these elements, in the same method. Most of those were relaxed by a learned potential and then loosely by DFT, which in a few left the potential's cell as it was.", "The energies of the metals with a U, and of O₂, F₂ and Cl₂, each have a shift that is fitted to measured formation enthalpies.", "A label such as Ni1 counts that element's sites, in the structure's order.", "The formation energy is relative to bcc Ba, Ni's fitted energy and O₂'s fitted energy.", "Our list of phases has no other structure of this formula, so none was compared.", "In a compound of low-spin Fe, Co or Ni without moments, the gap in r²SCAN+U can be too wide as well as too narrow."], "values": {"formation_energy_eV_per_atom": -1.451, "energy_above_hull_meV_per_atom": 184, "band_gap_eV": 0.96, "gap_is_direct": false, "least_direct_gap_eV": 1.18, "density_g_per_cm3": 5.65, "volume_Å3_per_atom": 13.07, "magnetic_order": "none", "dimensions_of_bonding": 3, "is_polar": false, "nearest_neighbours_Å": {"Ni–O": 1.86, "Ba–O": 2.47}, "neighbours": {"Ba": "6 O at 2.47 to 2.83 Å [distorted BaO₆ trigonal prism; 1 more O at 3.40 Å]", "Ni1": "6 O (4 at 1.87 and 2 at 1.90 Å) [NiO₆ octahedron, angles 81 to 99°]", "Ni2": "6 O (4 at 1.86 and 2 at 1.95 Å) [NiO₆ octahedron, angles 77 to 101°]", "O1": "3 Ni (1 at 1.90 and 2 at 1.95 Å) and 1 Ba at 2.66 Å", "O2": "2 Ni at 1.86 Å (103° apart) and 1 Ba at 2.48 Å", "O3": "2 Ni at 1.86 and 1.87 Å (102° apart) and 2 Ba at 2.47 and 2.83 Å"}, "shortest_distances_of_other_pairs_Å": {"Ni–Ni": 2.9, "Ba–Ni": 3.6, "Ba–Ba": 3.64}, "lowest_mixture_of_other_formulas": [{"formula": "BaNiO3", "space_group": "P6_3/mmc", "share_of_atoms": 0.769, "formation_energy_eV_per_atom": -1.875, "structure_is_from": "the Materials Project"}, {"formula": "Ni7O8", "space_group": "Fm-3m", "share_of_atoms": 0.165, "formation_energy_eV_per_atom": -1.166, "structure_is_from": "our own calculations"}, {"formula": "O2", "share_of_atoms": 0.066}], "energy_above_that_mixture_meV_per_atom": 184}, "structure": {"cell": {"a": 12.28, "b": 5.832, "c": 5.016, "beta": 108.85}, "sites": [["Ba", "4i", 0.2802, 0, 0.8191], ["Ni", "2a", 0, 0, 0], ["Ni", "4h", 0, 0.2501, 0.5], ["O", "4i", 0.0833, 0, 0.3925], ["O", "4i", 0.4099, 0, 0.5285], ["O", "8j", 0.0841, 0.2208, 0.8802]], "relaxed_in": "r²SCAN+U (U = 2.4 eV on Ni)", "before_relaxation": {"source": "a guess, made by putting other elements into a known structure and scaling its cell", "space_group": "C2/m", "cell": {"a": 11.545, "b": 6.143, "c": 5.202, "beta": 109.46}, "sites": [["Ba", "4i", 0.2783, 0, 0.8374], ["Ni", "2a", 0, 0, 0], ["Ni", "4h", 0, 0.2526, 0.5], ["O", "4i", 0.0938, 0, 0.4], ["O", "4i", 0.3993, 0, 0.5381], ["O", "8j", 0.0995, 0.2209, 0.8883]]}}, "notes_on_the_results": {"notes": ["DFT reaches this structure both by itself and after a learned potential has taken the relaxation's first steps. No distortion of lower symmetry was looked for, except any that an order of spins or orbitals brings, so the crystal may be unstable against one.", "Through its 6 O, Ba shares edges with 2 Ba and 3 Ni, and corners with 7 Ni. Through its 6 O, Ni1 shares edges with 2 Ba and 4 Ni, and corners with 6 Ba. Through its 6 O, Ni2 shares edges with 2 Ba and 4 Ni, and corners with 4 Ba.", "No lower state came from starting with parallel spins.", "Occupations of the d shells' natural orbitals, out of 1 for each spin, with U = 2.4 eV on Ni: Ni1, 1.00, 0.99 × 2, 0.55, 0.51 in both spins; Ni2, 1.00 × 2, 0.99, 0.54, 0.52 in both spins.", "The band gap is indirect, from the zone-boundary point k = (1, 0, 0) to the zone-boundary point k = (0.5, 0.5, −0.5). The least direct gap lies at a point near k = (0.65, 0, 0.23). Here k is in the reciprocal axes of the conventional cell."]}, "run_times": {"relaxation_and_ground_state": ["The learned potential PET-OMat, first guess at the structure, which DFT may not use (13 atoms): 12 s on 4 vCPUs (AMD EPYC).", "r²SCAN+U single point, 18 runs (13 atoms): from 8 s (75 k-points, light settings) to 36 s (60 k-points, spin-polarised) on 4 vCPUs (AMD EPYC), summing to 6.2 min.", "r²SCAN+U search for the lowest filling of the orbitals, 3 runs (13 atoms, 16 k-points, spin-polarised, light settings): 27 to 29 s each on 4 vCPUs (AMD EPYC), summing to 83 s.", "r²SCAN+U relaxation, 5 runs (13 atoms): from 7 s (120 k-points, 2 steps) to 37 s (224 k-points, spin-polarised, 8 steps) on 16 vCPUs (AMD EPYC), summing to 2.1 min.", "r²SCAN+U relaxation (13 atoms, 48 k-points, 2 steps): 8 s on 4 vCPUs (AMD EPYC).", "r²SCAN+U single point with band energies, 2 runs (13 atoms, 240 k-points): 8 s (bands at 22 k-points) and 12 s (bands at 190 k-points) on 16 vCPUs (AMD EPYC).", "r²SCAN+U single point with band energies (13 atoms, 240 k-points, bands at 10 k-points): 19 s on 4 vCPUs (AMD EPYC).", "Together these used 72 vCPU-minutes."]}}